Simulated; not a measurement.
{"formula": "Mg5ZnSn", "space_group": "P4/mmm", "property": "plasma frequency and Fermi velocity", "method": {"name": "r²SCAN", "program": "The DFT code and BoltzTraP2 26.3.1", "known_error": "In our tests on 28 metals, its plasma frequencies missed the measured ones by 13% in the median and were mostly too high, most of all in the magnets Fe and FeSn, at 1.7 and 2.6 times the measured."}, "notes": ["BoltzTraP2 interpolated the bands from 320 irreducible k-points. The sums over the Fermi surface are at 300 K, without spin–orbit coupling. The plasma frequency is Drude's, unscreened. All electrons are taken to have one mean free path λ, which isn't calculated. Correlations that make electrons heavier are left out."], "structure": {"cell": {"a": 4.619, "c": 7.133}, "sites": [["Mg", "1a", 0, 0, 0], ["Mg", "4i", 0, 0.5, 0.2921], ["Zn", "1b", 0, 0, 0.5], ["Sn", "1c", 0.5, 0.5, 0]], "relaxed_in": "r²SCAN", "starting_structure": "a calculated one from the Alexandria database"}, "values": {"plasma_frequency_eV": 4.92, "rms_fermi_velocity_1e5_m_per_s": 8.18, "resistivity_times_mean_free_path_1e-16_ohm_m2": 17.4, "lowest_plasma_frequency_eV": 4.44, "highest_plasma_frequency_eV": 5.14, "resistivity_times_mean_free_path_along_best_axis_1e-16_ohm_m2": 16.1, "resistivity_times_mean_free_path_along_worst_axis_1e-16_ohm_m2": 20.6}, "ground_state": {"method": "r²SCAN", "program": "dft", "energy_above_hull_meV_per_atom": 56, "magnetic_order": "none"}, "notes_on_the_results": {"notes": ["The plasma frequency is 5.14 eV in the ab plane and 4.44 along c, with a root mean square of 4.92. On their own k-mesh, these sums have 0.30 states per eV and atom at the Fermi level.", "The resistivity times λ is 16.1 × 10⁻¹⁶ Ω m² in the ab plane and 20.6 along c, with a harmonic mean of 17.4."]}, "run_times": {"this_property": ["r²SCAN single point with band energies, 2 runs (7 atoms, 294 k-points): 10 s (bands at 144 k-points) and 13 s (bands at 60 k-points) on 4 vCPUs (AMD EPYC).", "r²SCAN single point with band energies, 3 runs (7 atoms, 294 k-points, bands at 320 k-points): 7 to 9 s each on 16 vCPUs (AMD EPYC), summing to 24 s.", "BoltzTraP2, band interpolation and Boltzmann transport, 3 runs (7 atoms): from 13 s (7 bands, 144 irreducible k-points) to 16 s (7 bands, 320 irreducible k-points) on 4 vCPUs (AMD EPYC), summing to 43 s.", "Together these used 11 vCPU-minutes."]}}